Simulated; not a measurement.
{"formula": "Li7NpSe6", "space_group": "R3", "property": "relaxed structure and formation energy", "method": {"name": "r²SCAN", "program": "dft", "known_error": "On compounds of Pa to Cm in our tests, with or without rVV10, it missed over 50 measured formation enthalpies by 0.07 to 0.08 eV per atom and 147 volumes by 2.2% on average."}, "notes": ["A learned potential took the relaxation's first steps, and DFT finished it. No distortion of lower symmetry was looked for, except any that an order of spins or orbitals brings, so the crystal may be unstable against one.", "The values with spin–orbit coupling rest on a further run, with no atom moved and the spins started along c. All the others leave it out. With Pa to Cm we haven't tested the coupling's effect on the formation energy against measurement, and it can differ much between functionals and between programs.", "The hull is built from a list of measured and predicted phases of these elements, in the same method. Most of those were relaxed by a learned potential and then loosely by DFT, which in a few left the potential's cell as it was.", "In our tests the cohesive energies of Th to Cm missed by up to 1 eV per atom.", "A label such as Li1 counts that element's sites, in the structure's order.", "The formation energy is relative to bcc Li, α-Np and trigonal Se.", "Our list of phases has no other structure of this formula, so none was compared.", "A partly filled 5f shell has several states in r²SCAN, and a calculation can end in one that is up to 0.1 eV per atom above the lowest, with another gap and another ranking of the magnetic orders.", "The moments on neptunium are the spins alone, without the orbital moment, which opposes the spin and is usually as large or larger. The real moments on neptunium, and their order, may be quite different, or they may vanish.", "Neptunium has no stable isotope, so this crystal is radioactive.", "With spin–orbit coupling a gap in r²SCAN is usually too narrow, so it needn't be nearer the real one than the gap without.", "r²SCAN can choose the wrong magnetic order, or give one to a crystal that really has none."], "caution": "Some of these results are doubtful; see the notes after them.", "structure": {"cell": {"a": 7.268, "c": 19.659}, "sites": [["Li", "3a", 0, 0, 0], ["Li", "9b", 0.0029, 0.7054, 0.5525], ["Li", "9b", 0.0082, 0.3643, 0.4568], ["Np", "3a", 0, 0, 0.3378], ["Se", "9b", 0.0301, 0.6753, 0.0863], ["Se", "9b", 0.0369, 0.341, 0.9232]], "relaxed_in": "r²SCAN", "before_relaxation": {"source": "a guess, made by putting other elements into a known structure and scaling its cell", "space_group": "R3", "cell": {"a": 7.496, "c": 20.106}, "sites": [["Li", "3a", 0, 0, 0], ["Li", "9b", 0.0057, 0.7091, 0.5557], ["Li", "9b", 0.0078, 0.3681, 0.4582], ["Np", "3a", 0, 0, 0.3404], ["Se", "9b", 0.0327, 0.6756, 0.0887], ["Se", "9b", 0.0391, 0.3431, 0.9254]]}}, "values": {"formation_energy_eV_per_atom": -1.366, "energy_above_hull_meV_per_atom": 70, "cohesive_energy_eV_per_atom": 3.55, "band_gap_eV": 0.7, "gap_is_direct": false, "least_direct_gap_eV": 0.79, "density_g_per_cm3": 4.21, "volume_Å3_per_atom": 21.41, "magnetic_order": "antiferromagnetic", "kind_of_order_is_decided_in_this_method": true, "net_moment_μB_per_formula_unit": 0.0, "formation_energy_with_spin_orbit_eV_per_atom": -1.37, "band_gap_with_spin_orbit_eV": 0.43, "dimensions_of_bonding": 3, "is_polar": true, "nearest_neighbours_Å": {"Li–Se": 2.53, "Np–Se": 2.75}, "neighbours": {"Li1": "6 Se (3 at 2.80 and 3 at 3.00 Å) [LiSe₆ octahedron, angles 82 to 94°]", "Li2": "4 Se at 2.54 to 2.61 Å [LiSe₄, with angles of 101 to 129°]", "Li3": "4 Se at 2.53 to 2.62 Å [LiSe₄ tetrahedron, angles 98 to 122°]", "Np": "6 Se (3 at 2.75 and 3 at 2.78 Å) [NpSe₆ octahedron, angles 87 to 94°]", "Se1": "5 Li (4 at 2.53 to 2.61 and 1 at 3.00 Å) and 1 Np at 2.75 Å", "Se2": "5 Li at 2.54 to 2.80 Å and 1 Np at 2.78 Å"}, "shortest_distances_of_other_pairs_Å": {"Li–Li": 3.02, "Li–Np": 3.48}, "lowest_mixture_of_other_formulas": [{"formula": "Li2Se", "space_group": "Fm-3m", "share_of_atoms": 0.75, "formation_energy_eV_per_atom": -1.429, "structure_is_from": "the Materials Project"}, {"formula": "NpSe3", "space_group": "P2_1/m", "share_of_atoms": 0.143, "formation_energy_eV_per_atom": -1.282, "structure_is_from": "the Materials Project"}, {"formula": "NpSe2", "space_group": "Pbcm", "share_of_atoms": 0.107, "formation_energy_eV_per_atom": -1.69, "structure_is_by_analogy": true}], "energy_above_that_mixture_meV_per_atom": 70}, "notes_on_the_results": {"notes": ["Through its 6 Se, Li1 shares edges with 6 Li and 3 Np, and corners with 12 Li (Li–Se–Li 121 to 158°). Through their 4 Se, Li2 and Li3 each share edges with 4 Li and 1 Np, and corners with 8 Li (Li–Se–Li 94 to 158°) and 2 Np. Through its 6 Se, Np shares edges with 9 Li, and corners with 12 Li.", "Its gap is called direct or indirect in the zone of the magnetic cell, which is twice as large as the crystal's primitive cell and folds its bands. r²SCAN puts the filled 5f levels of neptunium too high and the empty ones too low, so the real gap may be much wider than r²SCAN's.", "Its band edges weren't searched for again with spin–orbit coupling, so its gap with that may be too wide."]}, "run_times": {"relaxation_and_ground_state": ["The learned potential PET-OMat, first guess at the structure, which DFT may not use (14 atoms): 8 s on 4 vCPUs (AMD EPYC).", "r²SCAN single point, 4 runs (14 atoms): from 18 s (50 k-points, light settings) to 88 s (50 k-points, spin-polarised) on 4 vCPUs (Intel Xeon), summing to 3.8 min.", "r²SCAN single point, 6 runs (spin-polarised): from 28 s (28 atoms, 25 k-points, light settings) to 4.5 min (28 atoms, 64 k-points) on 16 vCPUs (Intel Xeon), summing to 8.4 min.", "r²SCAN relaxation (14 atoms, 4×4×4 k-mesh, spin-polarised, 6 steps): 2.0 min on 16 vCPUs (Intel Xeon).", "r²SCAN single point with band energies, 3 runs (28 atoms, spin-polarised): from 3.6 min (24 k-points, bands at 11 k-points) to 19 min (64 k-points, bands at 154 k-points) on 16 vCPUs (Intel Xeon), summing to 28 min.", "r²SCAN+SOC single point with band energies (28 atoms, 24 k-points, bands at 11 k-points): 19 min on 16 vCPUs (Intel Xeon).", "Together these used 16 vCPU-hours."]}}